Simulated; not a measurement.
{"formula": "FeTi4S8", "space_group": "C2/m", "property": "surface energy and work function", "of": {"face": "(1 1 -1)", "termination": "2 S, with 2 Ti at 0.25 Å beneath it as cut"}, "method": {"name": "r²SCAN on a slab", "program": "dft", "known_error": "In our r²SCAN tests on four faces of Fe and Ni, work functions were 0.25 to 1.0 eV too low, and Fe's mean surface energy matched measurement; other magnets' are untested."}, "notes": ["The slab was started in the crystal's magnetic order, and no other was tried at the face.", "The surface stress is rough: in our test on one face of a metal, it went from 0.8 to 1.9 N/m with the mesh and the thickness.", "The moments are sizes, for each element's outermost atoms, however deep those lie. Each is within a sphere whose radius is about 0.4 of its atom's shortest bond, so a change in that bond at the face changes the value by that alone.", "The cut breaks 9.0 Ti–S (2.46 Å) bonds per nm², for the two new faces together.", "The slab is bare and stoichiometric. A learned potential (PET-OMat) chose its cut and starting positions, from which r²SCAN relaxed it. A reconstruction may have been missed, and no other thickness was tried.", "The remaining notes are on the crystal's structure and ground state.", "Without a U, r²SCAN can turn an insulating sulfide or selenide with moments into a metal, as r²SCAN did GaV₄S₈ in our tests, though most such metals had no gap in HSE06 either.", "r²SCAN can give a metal moments that are too large, or that the real one lacks, and can choose the wrong order."], "structure": {"cell": {"a": 11.51, "b": 6.867, "c": 8.221, "beta": 133.82}, "sites": [["Fe", "2a", 0, 0, 0], ["Ti", "4h", 0, 0.2598, 0.5], ["Ti", "4i", 0.2551, 0, 0.0065], ["S", "4i", 0.0356, 0, 0.331], ["S", "4i", 0.459, 0, 0.6675], ["S", "8j", 0.2091, 0.2481, 0.1684]], "relaxed_in": "r²SCAN", "starting_structure": "a calculated one from the Materials Project", "slab": {"atoms": 26, "thickness_A": 10.5, "surface_cell": {"a": 6.7, "b": 6.85, "gamma": 104.4}}}, "values": {"surface_energy_J_per_m2": 0.41, "work_function_eV": 5.02, "tensile_surface_stress_averaged_over_directions_N_per_m": 0.4, "outer_atoms_move_out_from_slab_middle_A": {"S": 0.13}, "moment_within_spheres_of_topmost_atoms_μB": {"Fe": 3.35}, "their_moment_within_spheres_in_the_crystal_μB": {"Fe": 3.16}}, "ground_state": {"method": "r²SCAN", "program": "dft", "energy_above_hull_meV_per_atom": 0, "magnetic_order": "ferromagnetic"}, "run_times": {"this_property": ["The learned potential PET-OMat, first guess at the structure, which DFT may not use (13 atoms): 10 s on 4 vCPUs (AMD EPYC).", "The learned potential PET-OMat, screening and relaxations of candidate slabs, 3 runs (at most 96 atoms): from 55 s (1 face) to 4.6 min (14 faces) on 16 vCPUs (AMD EPYC), summing to 7.0 min.", "r²SCAN relaxation in a fixed cell, 4 runs (spin-polarised, cell with vacuum): from 77 s (26 atoms, 36 k-points, 6 steps) to 4.6 min (52 atoms, 24 k-points, 6 steps) on 16 vCPUs (AMD EPYC), summing to 9.1 min.", "r²SCAN single point, 8 runs (spin-polarised): from 51 s (13 atoms, 768 k-points) to 5.1 min (26 atoms, 480 k-points) on 16 vCPUs (AMD EPYC), summing to 21 min.", "Together these used 9.9 vCPU-hours.", "These runs were for 4 cuts of its faces together."]}}